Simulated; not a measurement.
{"formula": "Ho2CdS4", "space_group": "Fd-3m", "property": "orbital make-up of the electronic states", "method": {"name": "r²SCAN+rVV10, with Löwdin's projections of the states", "program": "our DFT code", "known_error": "In our tests on 61 crystals, our DFT code and VASP agreed within 0.05 eV on a centre and 1 point on a share nine times in ten, but another choice of orbitals often changes a share by 10 to 60% of itself, and typically moves a centre by 0.1 eV, or by 0.3 for an early metal's d and 0.7 for a metal's p."}, "notes": ["Our DFT code projects the states on free atoms' orbitals, made orthogonal by Löwdin's method, and our own script averages over energy, so counts and shares are approximate.", "A shell's centre is the mean energy of the middle 80% of its filled states, over all its element's atoms, and its marks are the means around their 10% and 90% points. Its count includes its share of the bonds, so a formally empty shell has one too.", "In our tests against measurement (in arXiv:1505.05245 and arXiv:2007.11150), r²SCAN put the d states of Zn and Cd 1.6 to 3.2 eV too high.", "Energies are from the valence-band top, and states are counted down to −17 eV. A shell may have gaps between its marks, so its centre is a mean and needn't be a level. Weight in a distant band can pull a mark far out, and the centre too.", "The shares of the highest filled and the lowest empty state are means over any states that are degenerate with them. Those within 0.3 eV can differ, since a flatter band nearby can outweigh that state.", "The d shell of Ho is wide enough to take in part of the neighbours' states, so its weight in the filled states can be too high.", "The remaining notes are on the crystal's structure and ground state.", "Ho is calculated as trivalent, with its 4f electrons held in the core, so their moment and levels are left out. Its PAW file is pslibrary's, regenerated with an added f projector that was set by agreement with VASP.", "The gap in r²SCAN+rVV10 is typically 20 to 30% too narrow, by our tests."], "caution": "Some of these results are doubtful; see the notes after them.", "values": {"filled_shells": {"Ho 5d": {"electrons_per_atom": 1.8, "centre_eV": null, "lower_mark_eV": null, "upper_mark_eV": -1.2}, "Cd 4d": {"electrons_per_atom": 10.0, "centre_eV": -7.55, "lower_mark_eV": -7.6, "upper_mark_eV": -7.4}, "S 3p": {"electrons_per_atom": 4.9, "centre_eV": -1.75, "lower_mark_eV": -3.4, "upper_mark_eV": -0.6}}, "shares_within_0.3_eV_of_the_valence_band_top_percent": {"S 3p": 94, "Ho 5d": 3, "Cd 4d": 1, "the rest": 2}, "shares_within_0.3_eV_of_the_conduction_band_bottom_percent": {"Ho 5d": 52, "S 3p": 5, "the rest": 43}, "shares_of_the_highest_filled_state_percent": {"S 3p": 97, "Cd 4d": 2, "the rest": 1}, "shares_of_the_lowest_empty_state_percent": {"Ho 5d": 53, "the rest": 47}}, "structure": {"origin_choice": 2, "cell": {"a": 11.147}, "sites": [["Ho", "16c", 0, 0, 0], ["Cd", "8b", 0.375, 0.375, 0.375], ["S", "32e", 0.243, 0.243, 0.243]], "relaxed_in": "r²SCAN+rVV10", "starting_structure": "a calculated one from the Materials Project"}, "ground_state": {"method": "r²SCAN+rVV10", "program": "our DFT code", "energy_above_hull_meV_per_atom": 4, "magnetic_order_without_4f_moments": "none"}, "notes_on_the_results": {"notes": ["Part of Ho 5d lies far down, among the s bands, which pull its lower mark down to −11.6 eV, and can pull its centre too, which comes out at −3.28 eV, so neither is given as a value.", "The rest of the states lies in shells that aren't named, such as most elements' outer s, or in no orbital, as between the atoms. At the conduction-band bottom it is so large that the named shells are a poor description. Most metals' empty p shells aren't projected on, so their neighbours' counts and shares take in part of that weight."]}, "run_times": {"this_property": ["Our DFT code, r²SCAN+rVV10 single point with density of states (14 atoms, 4×4×4 k-mesh, 9×9×9 k-mesh for the density of states): 15 s on 16 vCPUs (AMD EPYC)."]}}